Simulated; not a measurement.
{"reaction": "[Fe(C₂H₃N₃)(H₂O)₅]³⁺ + C₂H₃N₃ ⇌ [Fe(C₂H₃N₃)₂(H₂O)₄]³⁺ + H₂O", "what": "Binding of C₂H₃N₃, to give Fe(III) with 2 × 1,2,4-triazole, at a net charge of +3", "ligand": {"name": "1,2,4-triazole", "as_a_neutral_molecule": "C₂H₃N₃", "SMILES_without_its_movable_protons,_and_with_its_donors_numbered": "c1[n:3]c[n-:1][n:2]1"}, "about": "An equilibrium in water at 25 °C and infinite dilution, of the sort that decides what wet etches, cleans and polishes dissolve and keep in solution. A complex here has one central atom, and is given in its lowest form found, with whatever number of bound waters that has. Ions and ligands are crossed to fill series, so many of these species would really precipitate, polymerise or react further, or form too slowly to be seen, and none of that is considered.", "series": ["Binding of C₂H₃N₃, to give M(III) with 2 × 1,2,4-triazole, at a net charge of +3", "Binding of L, with a charge of 0, to give Fe(III) with 2 × L, at a net charge of +3", "Binding of C₂H₃N₃, to give Fe(III) with n × 1,2,4-triazole, at a net charge of +3"], "method": {"solvent": "There are two models of the water, both inside a continuum. The fuller one gives each solute 12 explicit outer waters, beyond any that are bound to its centre. The other has no outer waters. The continuum has no hydrogen bonds, and hydrates small or highly charged ions too weakly, so without outer waters a reaction that neutralises charge is often too favourable by many powers of ten.", "structures": "The learned potential OrbMol-v2, with a cheap continuum and corrections from DFT, searched the number of bound waters, the donors, the protons' places, the shape and the conformation. The lowest forms were then relaxed in B3LYP-D4 by PySCF, in C-PCM water with SMD's radii, with def2-SVP on H to F, def2-TZVP on heavier atoms (less the main groups' f functions), and diffuse functions on N, chalcogens and halogens. They were ranked by their free energy in ωB97M-V, the main method, less 8 kJ/mol for each bound water, which is our estimate of its gain from outer waters. The lowest was given outer waters, as were any close second and any likely form with one or two more bound waters, which may last only among outer ones. The lowest of those was then taken, by that method and the potential's vibrations, or by DFT's own where those were in doubt. It's used in every method. The model with no outer waters uses the form from which that cluster was begun, which needn't be its own lowest. Except under its clusters, a species is described below as it is with no outer waters.", "outer_waters": "The learned potential searched about 250 arrangements of the outer waters on that form, and B3LYP-D4 relaxed the whole of the likeliest cluster in which the solute keeps its protons and ligands. Its vibrations are from one-sided differences of DFT's forces, less the potential's estimate of their anharmonic error. A solute X has the chemical potential of X(H₂O)₁₂, less that of (H₂O)₁₂ at a twelfth of the liquid's concentration. One minimum so stands for the liquid's many arrangements. Bound waters may come off as it relaxes, which leaves more than 12 outer ones, and those further ones are subtracted at water's own chemical potential. The solute's conformation isn't searched again among the waters, so it may keep an inner hydrogen bond that they would really open. A free ligand, or an ion with only water's ligands, usually has the mean of two or three independent searches. Any CCSD(T) value with outer waters is ωB97M-V's, plus what CCSD(T) changes in the reaction without them, in which each proton is for this counted as H₃O⁺ less H₂O. There is none if a species has another form among the waters.", "free_energies": "All methods share the terms for nuclear motion: a rigid rotor with B3LYP-D4's unscaled harmonic vibrations, from differences of its forces, with Grimme's free-rotor entropy for modes under about 100 cm⁻¹. Small imaginary wavenumbers, which waters' nearly free turns often give, count as real. The terms include the spin's multiplicity and the symmetry number, which for a complex and its clusters is that of its donors on the nearest ideal polyhedron, halved if it's chiral and its ligand isn't. A linear complex has the whole molecule's, if that is larger. Other forms, conformers and orbital degeneracy aren't counted. Solutes are at 1 mol/L, and water is the pure liquid.", "stand_ins": "So it searched again, with a closed-shell element standing in for the centre, for the forms of [Fe(C₂H₃N₃)(H₂O)₅]³⁺, and for the forms of [Fe(C₂H₃N₃)₂(H₂O)₄]³⁺. DFT relaxed both results with the real element, and the second was taken if it was clearly lower or a new form.", "energies": "Final energies are single points by PySCF, in the def2-TZVPD basis with density fitting, in SMD's continuum of water at 25 °C, with SMD18's radii for Br and I and at least 2 Å for each metal. Elements past Kr have def2's scalar-relativistic core potentials, and there is no other relativity, no spin–orbit coupling and no counterpoise correction. The second continuum is C-PCM, with 1.2 times the van der Waals radii (1.32 Å for H, and at least 2.4 Å for metals) and no surface tensions. The values in a vacuum are on the same structures. There most ions with two or more negative charges don't bind their last electrons, which only the basis holds in. Open shells are unrestricted. Several fillings of the centre's open shell were tried where its levels lie close.", "water": "With outer waters, a water molecule's chemical potential is the step from (H₂O)₁₂ to (H₂O)₁₃, by the means of about 16 searches of each. Without them, it's that of one molecule in the continuum, at 55.34 mol/L.", "properties": "Charges, spins and Wiberg's bond orders are of ωB97M-V's orbitals in SMD, in intrinsic atomic orbitals that are built on the free atoms' Hartree–Fock orbitals. The frontier levels are that calculation's too, where the lowest empty one is often a diffuse state, and the dipole is about the centre of mass.", "tests": "Of 464 species that were searched again with twice the starts, 13 came out over 14 kJ/mol lower with outer waters, which is 2.5 powers of ten in a constant, and 13 as much higher. The largest fall was 25 kJ/mol. Of 925 searches of outer waters on ions that had several, 1 ended over 25 kJ/mol above their middle one, or the lower of two. Such a stray is left out, but wouldn't be noticed in a complex with a ligand, which nearly always has only one. In 189 reactions with no outer waters, ωB97M-V/def2-QZVPPD was 2.9 kJ/mol from the main method on average (4.2% of their free energies' mean size). In 189 reactions with no outer waters, ωB97M-V by Psi4 was 0.9 kJ/mol from the main method on average (1.3% of their free energies' mean size).", "runs": "The runs below include those on rival forms, whose warnings needn't apply to the forms that are used."}, "results": [{"model": "with 12 outer waters", "equation": "[Fe(C₂H₃N₃)(H₂O)₅]³⁺ + C₂H₃N₃ ⇌ [Fe(C₂H₃N₃)₂(H₂O)₄]³⁺ + H₂O", "known_error": "Against 553 binding constants that were measured, or follow from measured constants, ωB97M-V's values with 12 outer waters were 2.5 powers of ten off on average (50% of their mean size), with a mean error of +1.8. The other methods' average misses were: PBE0-D3(BJ) 3.3, r²SCAN-D4 2.9, CCSD(T) 2.5 (on 131). Between like-charged cases that differ only in the ion or the ligand, the 2741 changes were off by 67% of their measured mean size, and 92% of the 1754 of a power of ten or more had the right sign. Within one oxidation state, the 2708 changes were off by 67% of their measured mean size, and 92% of the 1736 of a power of ten or more had the right sign. The check of ωB97M-V, whose marks were 2 powers of ten, 50% and 85%, was missed. For the 270 with a ligand that we class, like this one, as binding by one donor, the mean error was +0.3, with a standard deviation of 1.9. For the 19 with this ion, the mean error was +2.4, with a standard deviation of 4.2. Too few have this case's charges or this ligand to give an error for those.", "scatter": "Independent searches of one solute's outer waters scatter by about 6 kJ/mol, which here is a standard deviation of about 1.5 in the value.", "log₁₀ K of binding": {"ωB97M-V": -0.4, "PBE0-D3(BJ)": -0.2, "r²SCAN-D4": -0.6}, "agreement": "The 3 methods agree in sign, and span 0.4. They share the structures and the model of the water, whose errors aren't in that spread."}, {"model": "with no outer waters", "equation": "[Fe(C₂H₃N₃)(H₂O)₅]³⁺ + C₂H₃N₃ ⇌ [Fe(C₂H₃N₃)₂(H₂O)₄]³⁺ + H₂O", "known_error": "Against 553 binding constants that were measured, or follow from measured constants, ωB97M-V's values with no outer waters were 9.3 powers of ten off on average (185% of their mean size), with a mean error of +9.3. The other methods' average misses were: PBE0-D3(BJ) 10.0, r²SCAN-D4 10.1, LC-ωPBE-D3(BJ) 10.4, CCSD(T) 9.1 (on 188). Between like-charged cases that differ only in the ion or the ligand, the 2741 changes were off by 121% of their measured mean size, and 93% of the 1754 of a power of ten or more had the right sign. Within one oxidation state, the 2708 changes were off by 120% of their measured mean size, and 93% of the 1736 of a power of ten or more had the right sign. The check of ωB97M-V, whose marks were 2 powers of ten, 50% and 85%, was missed. For the 270 with a ligand that we class, like this one, as binding by one donor, the mean error was +6.9, with a standard deviation of 5.1. For the 19 with this ion, the mean error was +18.2, with a standard deviation of 9.7. Too few have this case's charges or this ligand to give an error for those.", "log₁₀ K of binding": {"ωB97M-V": 1.1, "PBE0-D3(BJ)": 1.9, "r²SCAN-D4": 1.2, "LC-ωPBE-D3(BJ)": 2.3}, "agreement": "The 4 methods agree in sign, and span 1.2, or 109% of ωB97M-V's value. They share the structures and the model of the water, whose errors aren't in that spread.", "in_another_continuum": {"ωB97M-V in C-PCM": 4.6}}], "free_energy's_parts_kJ_per_mol": {"ωB97M-V energy in a vacuum": -229.3, "ωB97M-V SMD solvation": 197.9, "B3LYP-D4 nuclear motion, with spin and symmetry": 25.3, "total with no outer waters": -6.1, "ωB97M-V change to the model with outer waters": 8.3, "total with 12 outer waters": 2.2}, "species": [{"species": "[Fe(C₂H₃N₃)(H₂O)₅]³⁺", "spin": "sextet", "spins_tried": ["sextet"], "ωB97M-V_⟨S²⟩": 8.754, "coordination_number": 6, "shape": "octahedral", "opposite_each_other": ["H₂O and H₂O", "H₂O and H₂O", "H₂O and ring N (like atom 1) of C₂H₃N₃"], "bonds_to_the_centre": [{"donor": "ring N (like atom 1) of C₂H₃N₃", "B3LYP-D4_lengths_Å": [2.064], "ωB97M-V_bond_orders": [0.31]}, {"donor": "H₂O", "B3LYP-D4_lengths_Å": [2.022, 2.05, 2.051, 2.057, 2.063], "ωB97M-V_bond_orders": [0.27, 0.24, 0.25, 0.26, 0.24]}], "ωB97M-V_charges_e": {"Fe": 2.0, "C₂H₃N₃": 0.27, "H₂O, on average": 0.15}, "ωB97M-V_spin_on_the_centre": 4.4, "the_ligands'_movable_protons_are_on": {"ring N (like atom 3)": 1}, "most_positive_proton": {"on": "O", "ωB97M-V_charge_e": 0.461, "B3LYP-D4_bond_length_Å": 0.973}, "ωB97M-V_levels_eV": {"highest filled": -11.112, "lowest empty": -2.651}, "ωB97M-V_dipole_D": 8.41, "ωB97M-V_SMD_solvation_energy_kJ_per_mol": -1774.4, "B3LYP-D4_zero_point_energy_kJ_per_mol": 488.9, "symmetry_number": 4, "searched": {"relaxations by the learned potential": 704, "constitutions ranked by DFT": 65, "forms that DFT began to relax": 19}, "other_forms": [{"form": "[Fe(C₂H₄N₃)(OH)(H₂O)₄]³⁺", "spin": "sextet", "shape": "octahedral", "donors": {"ring N (like atom 1) of C₂H₄N₃": 1, "H₂O": 4, "OH": 1}, "the_ligands'_movable_protons_are_on": {"ring N (like atom 3)": 1, "ring N (like atom 1)": 1}, "free_energy_above_it_with_no_outer_waters_kJ_per_mol": {"ωB97M-V": 10.0, "PBE0-D3(BJ)": 10.8, "r²SCAN-D4": 5.2, "LC-ωPBE-D3(BJ)": 3.4}}, {"form": "[Fe(C₂H₃N₃)(H₂O)₆]³⁺", "spin": "sextet", "shape": "pentagonal bipyramidal", "donors": {"ring N (like atom 1) of C₂H₃N₃": 1, "H₂O": 6}, "the_ligands'_movable_protons_are_on": {"ring N (like atom 3)": 1}, "free_energy_above_it_with_no_outer_waters_kJ_per_mol": {"ωB97M-V": 34.3, "PBE0-D3(BJ)": 38.7, "r²SCAN-D4": 26.6, "LC-ωPBE-D3(BJ)": 42.1}}], "forms_compared_with_outer_waters": {"about": "Each is from its own search, and as DFT left it. Their free energies are by ωB97M-V and the learned potential's vibrations, and are unsure by about 10 kJ/mol. ", "forms": [{"form": "[Fe(C₂H₃N₃)(H₂O)₅]³⁺", "spin": "sextet", "shape": "octahedral", "donors": {"ring N (like atom 1) of C₂H₃N₃": 1, "H₂O": 5}, "the_ligands'_movable_protons_are_on": {"ring N (like atom 3)": 1}, "free_energy_kJ_per_mol": 0}, {"form": "[Fe(C₂H₄N₃)(OH)(H₂O)₄]³⁺", "spin": "sextet", "shape": "octahedral", "donors": {"ring N (like atom 1) of C₂H₄N₃": 1, "H₂O": 4, "OH": 1}, "the_ligands'_movable_protons_are_on": {"ring N (like atom 3)": 1, "ring N (like atom 1)": 1}, "free_energy_kJ_per_mol": 24}]}, "its_clusters_with_outer_waters": [{"hydrogen_bonds_given_to_the_outer_waters": 10, "hydrogen_bonds_taken_from_them": 2, "ωB97M-V_charge_on_them_e": 0.84, "B3LYP-D4_bonds_to_the_centre_Å": {"ring N (like atom 1) of C₂H₃N₃": [2.108], "H₂O": [2.017, 2.033, 2.047, 2.048, 2.078]}, "ωB97M-V_chemical_potential_less_that_with_no_outer_waters_kJ_per_mol": -80.4}]}, {"species": "C₂H₃N₃", "spin": "singlet", "the_ligands'_movable_protons_are_on": {"ring N (like atom 1)": 1}, "most_positive_proton": {"on": "N", "ωB97M-V_charge_e": 0.378, "B3LYP-D4_bond_length_Å": 1.02}, "ωB97M-V_most_negative_donor's_charge_e": -0.51, "ωB97M-V_levels_eV": {"highest filled": -10.079, "lowest empty": 1.347}, "ωB97M-V_dipole_D": 4.02, "ωB97M-V_SMD_solvation_energy_kJ_per_mol": -46.5, "B3LYP-D4_zero_point_energy_kJ_per_mol": 157.5, "symmetry_number": 1, "searched": {"relaxations by the learned potential": 132, "constitutions ranked by DFT": 2, "forms that DFT began to relax": 2}, "its_clusters_with_outer_waters": [{"hydrogen_bonds_given_to_the_outer_waters": 1, "hydrogen_bonds_taken_from_them": 3, "ωB97M-V_charge_on_them_e": -0.1, "ωB97M-V_chemical_potential_less_that_with_no_outer_waters_kJ_per_mol": 20.5}, {"hydrogen_bonds_given_to_the_outer_waters": 1, "hydrogen_bonds_taken_from_them": 3, "ωB97M-V_charge_on_them_e": -0.1, "ωB97M-V_chemical_potential_less_that_with_no_outer_waters_kJ_per_mol": 21.4}, {"hydrogen_bonds_given_to_the_outer_waters": 1, "hydrogen_bonds_taken_from_them": 2, "ωB97M-V_charge_on_them_e": -0.1, "ωB97M-V_chemical_potential_less_that_with_no_outer_waters_kJ_per_mol": 20.8}]}, {"species": "[Fe(C₂H₃N₃)₂(H₂O)₄]³⁺", "spin": "sextet", "spins_tried": ["sextet"], "ωB97M-V_⟨S²⟩": 8.754, "coordination_number": 6, "shape": "octahedral", "opposite_each_other": ["H₂O and H₂O", "H₂O and H₂O", "ring N (like atom 1) of C₂H₃N₃ and ring N (like atom 1) of C₂H₃N₃"], "bonds_to_the_centre": [{"donor": "ring N (like atom 1) of C₂H₃N₃", "B3LYP-D4_lengths_Å": [2.089, 2.09], "ωB97M-V_bond_orders": [0.28, 0.28]}, {"donor": "H₂O", "B3LYP-D4_lengths_Å": [2.045, 2.048, 2.061, 2.062], "ωB97M-V_bond_orders": [0.25, 0.25, 0.26, 0.26]}], "ωB97M-V_charges_e": {"Fe": 1.97, "C₂H₃N₃, on average": 0.26, "H₂O, on average": 0.13}, "ωB97M-V_spin_on_the_centre": 4.39, "the_ligands'_movable_protons_are_on": {"ring N (like atom 3)": 2}, "most_positive_proton": {"on": "O", "ωB97M-V_charge_e": 0.458, "B3LYP-D4_bond_length_Å": 0.974}, "ωB97M-V_levels_eV": {"highest filled": -11.028, "lowest empty": -2.487}, "ωB97M-V_dipole_D": 5.25, "ωB97M-V_SMD_solvation_energy_kJ_per_mol": -1592.2, "B3LYP-D4_zero_point_energy_kJ_per_mol": 588.1, "symmetry_number": 8, "searched": {"relaxations by the learned potential": 1056, "constitutions ranked by DFT": 110, "forms that DFT began to relax": 20}, "other_forms": [{"form": "[Fe(C₂H₃N₃)(C₂H₄N₃)(OH)(H₂O)₃]³⁺", "spin": "sextet", "shape": "octahedral", "donors": {"ring N (like atom 1) of C₂H₄N₃": 1, "ring N (like atom 1) of C₂H₃N₃": 1, "OH": 1, "H₂O": 3}, "the_ligands'_movable_protons_are_on": {"ring N (like atom 3)": 2, "ring N (like atom 1)": 1}, "free_energy_above_it_with_no_outer_waters_kJ_per_mol": {"ωB97M-V": -6.2, "PBE0-D3(BJ)": -4.1, "r²SCAN-D4": -10.5, "LC-ωPBE-D3(BJ)": -11.7}}], "B3LYP-D4_harmonic_wavenumbers_cm⁻¹": "41 44 48 58 100 115 120 131 136 149 157 174 183 196 198 220 236 242 285 303 319 327 333 368 397 423 436 600 628 632 633 647 671 698 699 709 714 828 849 893 893 918 918 979 980 992 994 1073 1075 1118 1120 1160 1162 1229 1230 1345 1346 1439 1440 1529 1531 1554 1561 1573 1579 1581 1582 3288 3289 3296 3297 3331 3339 3562 3563 3709 3713 3756 3758 3789 3791", "B3LYP-D4_atoms_Å": "Fe 0.000 0.000 0.000; C 1.690 2.450 -0.952; N 1.540 3.781 -1.077; C 0.279 4.077 -0.651; N -0.326 2.978 -0.276; N 0.563 1.957 -0.468; H 2.585 1.886 -1.205; H -0.141 5.080 -0.633; C -1.029 -3.240 2.360; N -1.590 -3.720 1.213; C -1.378 -2.794 0.260; N -0.713 -1.791 0.808; N -0.493 -2.069 2.129; H -1.035 -3.768 3.312; H -1.698 -2.867 -0.777; O -0.718 -0.501 -1.851; O 0.793 0.232 1.888; O 1.805 -0.719 -0.637; O -1.811 0.897 0.409; H 2.238 4.440 -1.427; H -2.078 -4.610 1.096; H -1.582 -0.142 -2.120; H -0.131 -0.458 -2.627; H 0.460 -0.515 2.452; H 0.624 1.066 2.361; H 1.832 -1.428 -1.304; H 2.484 -0.922 0.031; H -1.691 1.878 0.321; H -2.234 0.720 1.268", "forms_compared_with_outer_waters": {"about": "Each is from its own search, and as DFT left it. Their free energies are by ωB97M-V and the learned potential's vibrations, and are unsure by about 10 kJ/mol. ", "forms": [{"form": "[Fe(C₂H₃N₃)₂(H₂O)₄]³⁺", "spin": "sextet", "shape": "octahedral", "donors": {"ring N (like atom 1) of C₂H₃N₃": 2, "H₂O": 4}, "the_ligands'_movable_protons_are_on": {"ring N (like atom 3)": 2}, "free_energy_kJ_per_mol": 0}, {"form": "[Fe(C₂H₃N₃)(C₂H₄N₃)(OH)(H₂O)₃]³⁺", "spin": "sextet", "shape": "octahedral", "donors": {"ring N (like atom 1) of C₂H₄N₃": 1, "ring N (like atom 1) of C₂H₃N₃": 1, "OH": 1, "H₂O": 3}, "the_ligands'_movable_protons_are_on": {"ring N (like atom 3)": 2, "ring N (like atom 1)": 1}, "free_energy_kJ_per_mol": 20}]}, "its_clusters_with_outer_waters": [{"hydrogen_bonds_given_to_the_outer_waters": 9, "hydrogen_bonds_taken_from_them": 4, "ωB97M-V_charge_on_them_e": 0.71, "B3LYP-D4_bonds_to_the_centre_Å": {"ring N (like atom 1) of C₂H₃N₃": [2.114, 2.128], "H₂O": [1.985, 2.038, 2.06, 2.082]}, "ωB97M-V_chemical_potential_less_that_with_no_outer_waters_kJ_per_mol": -60.2}], "the_first_cluster's_B3LYP-D4_atoms_Å": "Fe 0.000 0.000 0.000; C 1.960 2.396 0.312; N 2.084 3.695 -0.015; C 0.918 4.040 -0.624; N 0.112 3.007 -0.674; N 0.773 1.967 -0.079; H 2.719 1.801 0.813; H 0.699 5.035 -1.008; C -0.820 -3.791 1.579; N -1.617 -3.916 0.485; C -1.496 -2.762 -0.202; N -0.656 -1.975 0.444; N -0.228 -2.620 1.572; H -0.700 -4.560 2.340; H -2.017 -2.527 -1.128; O -0.408 -0.057 -1.942; O 0.496 -0.061 1.999; O 1.839 -0.807 -0.550; O -1.909 0.620 0.356; H 2.912 4.313 0.168; H -2.212 -4.739 0.225; H -1.254 0.202 -2.418; H 0.162 -0.631 -2.528; H 0.429 -0.997 2.299; H 1.322 0.341 2.440; H 1.785 -1.270 -1.424; H 2.210 -1.481 0.114; H -2.280 1.366 -0.193; H -2.078 0.821 1.321; O 1.244 -1.785 -3.013; H 1.759 -1.639 -3.820; H 0.608 -2.532 -3.200; O 4.552 -0.504 2.014; H 5.441 -0.615 2.383; H 4.669 -0.160 1.091; O -0.666 -3.602 -3.457; H -0.700 -4.285 -2.770; H -1.502 -3.087 -3.345; O 2.560 0.832 3.264; H 3.361 0.423 2.848; H 2.694 1.791 3.208; O 4.495 0.280 -0.600; H 3.548 0.054 -0.707; H 4.544 1.236 -0.755; O 2.816 -2.476 1.185; H 3.451 -1.889 1.659; H 2.069 -2.625 1.789; O -2.545 2.616 -1.270; H -1.601 2.916 -1.149; H -3.115 3.353 -1.003; O 4.219 5.367 0.443; H 5.028 5.128 -0.038; H 4.493 5.419 1.373; O -2.623 0.664 -3.140; H -2.771 1.456 -2.566; H -2.469 1.007 -4.034; O -2.007 0.938 2.982; H -1.058 0.703 2.985; H -2.045 1.848 3.316; O -3.168 -6.105 -0.155; H -2.943 -6.518 -1.005; H -4.115 -5.903 -0.225; O -2.989 -2.146 -3.077; H -2.957 -1.167 -3.116; H -3.735 -2.402 -3.640"}], "run_times": ["a search by a learned potential (OrbMol-v2, with a cheap continuum), with single points by B3LYP-D4 in C-PCM water in PySCF, 3 runs (3 to 27 atoms): 18 to 768 s each on 8 vCPUs (AMD EPYC, Intel Xeon).", "relaxation of the likeliest forms by B3LYP-D4 in C-PCM water, in PySCF, 7 runs (24 to 32 atoms): 187 to 2,370 s each on 16 vCPUs (AMD EPYC, Intel Xeon).", "a search by a learned potential (OrbMol-v2, with a cheap continuum), with single points and forces by B3LYP-D4 in C-PCM water in PySCF, 2 runs (27 atoms): 944 to 968 s each on 8 vCPUs (AMD EPYC).", "a search by a learned potential (OrbMol-v2, with a cheap continuum and a closed-shell stand-in for the centre), with single points and forces by B3LYP-D4 in C-PCM water in PySCF (24 atoms): 901 s on 8 vCPUs (AMD EPYC).", "relaxation of the likeliest forms by B3LYP-D4 in C-PCM water, in PySCF, 2 runs (3 to 8 atoms): 17 to 44 s each on 4 vCPUs (AMD EPYC).", "vibrations by B3LYP-D4 in C-PCM water, in PySCF, 2 runs (3 to 8 atoms): 5 to 62 s each on 4 vCPUs (AMD EPYC).", "def2-TZVPD single points in PySCF, in four functionals in SMD water, and in ωB97M-V also in C-PCM and a vacuum, 7 runs (3 to 27 atoms): 11 to 2,000 s each on 4 vCPUs (AMD EPYC, Intel Xeon).", "vibrations by B3LYP-D4 in C-PCM water, in PySCF, 3 runs (24 to 27 atoms): 840 to 1,222 s each on 16 vCPUs (AMD EPYC).", "a search of outer waters by a learned potential (OrbMol-v2, with a cheap continuum), 7 runs (44 to 65 atoms): 694 to 1,593 s each on 32 vCPUs (AMD EPYC, Intel Xeon).", "relaxation with outer waters by B3LYP-D4 in C-PCM water, in PySCF, 4 runs (60 to 65 atoms): 1,307 to 2,432 s each on 32 vCPUs (AMD EPYC, Intel Xeon).", "def2-TZVPD single points in PySCF, in three functionals in SMD water, 4 runs (60 to 65 atoms): 1,159 to 2,153 s each on 32 vCPUs (AMD EPYC, Intel Xeon).", "vibrations with outer waters by B3LYP-D4 in C-PCM water, in PySCF, 13 runs (44 to 65 atoms): 1,163 to 3,824 s each on 32 vCPUs (AMD EPYC, Intel Xeon).", "relaxation with outer waters by B3LYP-D4 in C-PCM water, in PySCF, 3 runs (44 atoms): 395 to 571 s each on 16 vCPUs (AMD EPYC).", "def2-TZVPD single points in PySCF, in three functionals in SMD water, 3 runs (44 atoms): 509 to 604 s each on 16 vCPUs (AMD EPYC).", "a search by a learned potential (OrbMol-v2, with a cheap continuum), with single points by B3LYP-D4 in C-PCM water in PySCF (32 atoms): 1,149 s on 16 vCPUs (AMD EPYC).", "a search by a learned potential (OrbMol-v2, with a cheap continuum), with single points and forces by B3LYP-D4 in C-PCM water in PySCF, 2 runs (32 atoms): 1,859 to 2,056 s each on 16 vCPUs (AMD EPYC).", "a search by a learned potential (OrbMol-v2, with a cheap continuum and a closed-shell stand-in for the centre), with single points and forces by B3LYP-D4 in C-PCM water in PySCF (29 atoms): 1,238 s on 16 vCPUs (AMD EPYC).", "def2-TZVPD single points in PySCF, in four functionals in SMD water, and in ωB97M-V also in C-PCM and a vacuum, 9 runs (29 to 32 atoms): 1,259 to 1,996 s each on 8 vCPUs (AMD EPYC, Intel Xeon).", "vibrations by B3LYP-D4 in C-PCM water, in PySCF, 3 runs (29 atoms): 1,134 to 1,328 s each on 32 vCPUs (AMD EPYC, Intel Xeon)."]}